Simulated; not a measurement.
{"formula": "MgZrN2", "space_group": "I4_1/amd", "property": "self-trapping of a carrier as a small polaron", "of": {"carrier": "electron"}, "method": {"name": "r²SCAN supercell at one k-point, searched from several distortions in PBEsol, with the carrier's self-interaction avoided by taking its energy from an orbital of the distorted, neutral cell and its forces from a run with a twentieth of it", "program": "VASP 6.6.1, with our DFT code for the permittivities", "known_error": "In 34 cases in oxides and halides, of which only three were free holes, it agreed with measurement on whether a carrier traps itself."}, "notes": ["A starting distortion around a single atom was calculated for Zr, and for no other element."], "structure": {"origin_choice": 2, "cell": {"a": 4.457, "c": 9.209}, "sites": [["Mg", "4a", 0, 0.75, 0.125], ["Zr", "4b", 0, 0.25, 0.375], ["N", "8e", 0, 0.25, 0.1347]], "relaxed_in": "r²SCAN", "starting_structure": "a calculated one from the Materials Project"}, "values": {"trapping_energy_eV": 0.0}, "ground_state": {"method": "r²SCAN", "program": "our DFT code", "energy_above_hull_meV_per_atom": 0, "magnetic_order": "none"}, "notes_on_the_results": {"notes": ["The supercell has 80 atoms, and its images lie 10.0 Å apart. In that cell, at one mean-value k-point, away from Γ, VASP relaxed two starting distortions with PBEsol, in which none bound the electron, and then the likeliest of them with r²SCAN. In r²SCAN, at that k-point, the undistorted cell's lowest empty orbital is 82% on Zr and 14% on N, counting only what lies within spheres about the atoms, which would miss much of it if it is s-like.", "No self-trapped electron was found. From the likeliest starting structure it spread too far to count as localised in both functionals, even when the forces that it exerts on the atoms were artificially increased. So the trapping energy is given as 0. A large polaron, wider than the cell, isn't ruled out.", "The remaining notes are on the crystal's structure and ground state.", "At its size, the gap in r²SCAN is typically 20 to 40% too narrow, by our tests, and can be under half the real one."]}, "run_times": {"this_property": ["Our DFT code, r²SCAN single point (8 atoms, 5×5×5 k-mesh): 2 s on 4 vCPUs (AMD EPYC 9R45).", "Our DFT code, r²SCAN DFPT Γ-point phonons, permittivity and Born charges with their ground state (8 atoms, 245 k-points, 980-point k-mesh for the density and further k-points of its own for the field's response): 32 s on 16 vCPUs (Intel Xeon).", "pydefect, finite-size charge corrections: 3 s on 4 vCPUs (AMD EPYC)."]}}